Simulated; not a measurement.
{"formula": "UO2(HSO4)2", "space_group": "P2_1/c", "property": "band gap", "method": {"name": "HSE06, without phonons or spin–orbit coupling, but for the values that name the coupling", "program": "dft", "known_error": ""}, "notes": ["HSE06's band edges were sought on its k-mesh, at points where the ground state's bands lie at or near their edges, and where its own levels pointed to a narrower gap. So a place that symmetry doesn't fix is usually taken from those bands, and is only rough.", "The change that spin–orbit coupling makes to the gap is from HSE06 made self-consistent with it.", "HSE06's band edges weren't searched for again with the coupling, so its gap with that may really be narrower.", "Coordinates of k are in the reciprocal axes of the conventional cell."], "caution": "The crystal's structure or ground state is in some doubt; see the notes after the results.", "values": {"band_gap_eV": 4.84, "gap_type": "indirect, but nearly direct", "valence_top_at": "Γ", "conduction_bottom_at": "zone-boundary point k = (0.5, 0, 0)", "least_direct_gap_eV": 4.86, "least_direct_gap_at": "near k = (0.17, 0.04, −0.11)", "band_gap_with_spin_orbit_eV": 4.5, "gap_type_with_spin_orbit": "direct, or nearly so", "least_direct_gap_with_spin_orbit_eV": 4.5}, "structure": {"cell": {"a": 7.944, "b": 8.185, "c": 13.395, "beta": 110.38}, "sites": [["U", "4e", 0.1822, 0.2205, 0.4175], ["H", "4e", 0.2414, 0.6983, 0.38], ["H", "4e", 0.4766, 0.5637, 0.2713], ["S", "4e", 0.0251, 0.1242, 0.133], ["S", "4e", 0.4644, 0.6013, 0.8394], ["O", "4e", -0.0071, 0.0456, 0.8385], ["O", "4e", 0.004, 0.5924, 0.1035], ["O", "4e", 0.1165, 0.222, 0.2276], ["O", "4e", 0.114, 0.1373, 0.0551], ["O", "4e", 0.1636, 0.6963, 0.4245], ["O", "4e", 0.3501, 0.0036, 0.3769], ["O", "4e", 0.3494, 0.0946, 0.5876], ["O", "4e", 0.367, 0.15, 0.937], ["O", "4e", 0.3908, 0.7337, 0.3178], ["O", "4e", 0.46, 0.5404, 0.7293]], "relaxed_in": "r²SCAN", "starting_structure": "a calculated one from the Materials Project"}, "ground_state": {"method": "r²SCAN", "program": "dft", "energy_above_hull_meV_per_atom": 0, "band_gap_eV": 2.89, "band_gap_with_spin_orbit_eV": 2.44, "magnetic_order": "none"}, "notes_on_the_results": {"notes": ["A uranyl group also absorbs light from about 2.5 eV (Skrodzki et al., 2018, Sci. Rep. 8, 11629), by an excitation within the group, which a band gap leaves out.", "The remaining notes are on the crystal's structure and ground state.", "The ground state's band edges weren't searched for again with spin–orbit coupling, so its gap with that may be too wide."]}, "run_times": {"this_property": ["HSE06 single point with band energies, 2 runs (60 atoms): 3.3 min (6 k-points, bands at 3 k-points) and 8.0 min (12 k-points, bands at 8 k-points) on 32 vCPUs (AMD EPYC).", "HSE06+SOC single point with band energies (60 atoms, 6 k-points, bands at 3 k-points): 30 min on 32 vCPUs (Intel Xeon).", "Together these used 22 vCPU-hours."]}}